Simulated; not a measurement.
{"formula": "HfZr2Ir2In3", "space_group": "Amm2", "property": "Mössbauer parameters", "of": {"nucleus": "193Ir"}, "method": {"name": "r²SCAN", "program": "dft", "known_error": "These runs use's own PAW data, which differ from the ground state's."}, "notes": ["Spin–orbit coupling is left out, which can move the gradients at and beside Hf, Ir and In. In our tests it moved some heavy elements' by next to nothing, and Bi's in Bi₂Se₃ by over half."], "structure": {"cell": {"a": 3.283, "b": 12.987, "c": 7.51}, "sites": [["Hf", "2a", 0, 0, 0], ["Zr", "4d", 0, 0.2109, 0.3654], ["Ir", "4e", 0.5, 0.1653, 0.0756], ["In", "2b", 0.5, 0, 0.3459], ["In", "4e", 0.5, 0.1156, 0.6929]], "relaxed_in": "r²SCAN", "starting_structure": "a calculated one from the Open Quantum Materials Database"}, "values": {"sites": {"Ir": {"isomer_shift_mm_per_s": 1.6, "quadrupole_splitting_mm_per_s": 3.85, "Vzz_1e21_V_per_m2": 25.0, "asymmetry": 0.05, "Vzz_axis": "along a"}}}, "ground_state": {"method": "r²SCAN", "program": "dft", "energy_above_hull_meV_per_atom": 0, "magnetic_order": "none"}, "notes_on_the_results": {"notes": ["The parameters are for atoms at rest. Velocities are for the γ ray of 73 keV. The splitting has the sign of eQVzz, for the ground level's tabulated quadrupole moment Q of +751 mb (Stone, IAEA, INDC(NDS)-0833, 2021).", "By Löwdin's projections in the DFT code, Ir's d orbitals hold 8.01 electrons, and dxy + dx²−y² − (dxz + dyz)/2 − dz² is +0.06, with z along the axis of Vzz. These counts move charge from anions to cations, so they compare only between sites with like neighbours, and to about 0.03 electron. A positive imbalance makes Vzz more positive, but uneven p orbitals, which aren't counted, often outweigh it.", "The isomer shift is against Ir metal, from the density at the nucleus by a straight line that is fitted to the measured shifts of 7 sites. So few sites make the known error itself unsure, and five of them are complex ions, which we calculated in salts of our own choice."]}, "run_times": {"this_property": ["r²SCAN single point with electric field gradients (8 atoms, 2,496 k-points): 4.1 min on 4 vCPUs (Intel Xeon).", "r²SCAN single point with electric field gradients on a coarser k-mesh as a check (8 atoms, 1,248 k-points): 1.8 min on 4 vCPUs (Intel Xeon).", "r²SCAN single point (8 atoms, 576 k-points): 52 s on 4 vCPUs (AMD EPYC).", "Together these used 27 vCPU-minutes."]}}